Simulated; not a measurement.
{"formula": "Hf2NiSb", "space_group": "P2_1/m", "property": "orbital make-up of the electronic states", "method": {"name": "r²SCAN, with Löwdin's projections of the states", "program": "our DFT code", "known_error": "In our tests on 61 crystals, our DFT code and VASP agreed within 0.05 eV on a centre and 1 point on a share nine times in ten, but another choice of orbitals often changes a share by 10 to 60% of itself, and typically moves a centre by 0.1 eV, or by 0.3 for an early metal's d and 0.7 for a metal's p."}, "notes": ["Our DFT code projects the states on free atoms' orbitals, made orthogonal by Löwdin's method, and our own script averages over energy, so counts and shares are approximate.", "A shell's centre is the mean energy of the middle 80% of its filled states, over all its element's atoms, and its marks are the means around their 10% and 90% points. Its count includes its share of the bonds, so a formally empty shell has one too.", "Energies are from the Fermi level, and states are counted down to −12 eV, or −17 for Hf 5d, Sb 5s and Sb 5p. A shell may have gaps between its marks, so its centre is a mean and needn't be a level. Weight in a distant band can pull a mark far out, and the centre too.", "Densities of states are of both spins, and are converged to about 5%, except beside narrow peaks and in dips. Those at the Fermi level are averaged over about 0.1 eV, so beside a steep edge they take in its tail.", "The rest of the states lies in shells that aren't named, such as most elements' outer s, or in no orbital, as between the atoms. Most metals' empty p shells aren't projected on, so their neighbours' counts and shares take in part of that weight.", "These states are calculated without spin–orbit coupling, which would split Hf 5d and Sb 5p."], "caution": "The crystal's structure or ground state is in some doubt; see the notes after the results.", "values": {"filled_shells": {"Hf 5d": {"electrons_per_atom": 3.1, "centre_eV": -2.29, "lower_mark_eV": -5.9, "upper_mark_eV": -0.4}, "Ni 3d": {"electrons_per_atom": 8.8, "centre_eV": -2.47, "lower_mark_eV": -3.5, "upper_mark_eV": -1.3}, "Sb 5s": {"electrons_per_atom": 1.5, "centre_eV": -10.63, "lower_mark_eV": -11.5, "upper_mark_eV": -6.5}, "Sb 5p": {"electrons_per_atom": 3.7, "centre_eV": -4.03, "lower_mark_eV": -6.1, "upper_mark_eV": -1.4}}, "states_at_the_fermi_level_per_eV_per_atom": 0.68, "mean_states_per_eV_per_atom_in_ranges_from_the_fermi_level": {"−1.5 to 0 eV": 0.66, "−0.3 to 0 eV": 0.64, "0 to 0.3 eV": 0.71, "0 to 1.5 eV": 0.55}, "shares_at_the_fermi_level_percent": {"Hf 5d": 65, "Ni 3d": 23, "Sb 5p": 4, "the rest": 8}, "states_at_the_fermi_level_per_eV_per_atom_of_its_element": {"Hf 5d": 0.88, "Ni 3d": 0.64, "Sb 5s": 0.009, "Sb 5p": 0.1}}, "structure": {"cell": {"a": 5.558, "b": 3.767, "c": 7.728, "beta": 108.13}, "sites": [["Hf", "2e", 0.1767, 0.25, 0.4084], ["Hf", "2e", 0.7555, 0.25, 0.9433], ["Ni", "2e", 0.1231, 0.25, 0.7955], ["Sb", "2e", 0.6184, 0.25, 0.2893]], "relaxed_in": "r²SCAN", "starting_structure": "a calculated one from the Alexandria database"}, "ground_state": {"method": "r²SCAN", "program": "our DFT code", "energy_above_hull_meV_per_atom": 32, "magnetic_order": "ferromagnetic", "kind_of_order_is_decided_in_this_method": false}, "notes_on_the_results": {"notes": ["Within 1.5 eV of the Fermi level the density of states, per eV and atom and averaged over about 0.1 eV, is highest (0.86) at −0.60 eV. Within 1.5 eV of the Fermi level it is lowest (0.40) at +1.30 eV.", "The remaining notes are on the crystal's structure and ground state.", "The magnetic order is undecided, since the lowest states are too close to rank with confidence. DFT often gives a metal weak moments that the real one lacks, so this one's may not be real."]}, "run_times": {"this_property": ["Our DFT code, r²SCAN single point with density of states (8 atoms, 350 k-points, 1,989-point k-mesh for the density of states, spin-polarised): 1.9 min on 16 vCPUs (AMD EPYC)."]}}